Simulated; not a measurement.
{"formula": "CuMnIn2Se4", "space_group": "I-42m", "property": "magnetic ground state among collinear orders", "method": {"name": "r²SCAN+rVV10", "program": "dft", "known_error": "On metals of V to Ni other than oxides and halides in our tests, it told rightly whether a magnet has a net moment or is an antiferromagnet in 82 of 96, made strong magnets' net moments 14% too large on average, and gave moments to 13 of 22 that have no magnetic order. Its competing phases and elements may have used any of our builds. Put on one zero, their energies agreed within 0.13 meV per atom in nine of ten, but about one magnetic run in fifty ended in another state."}, "notes": ["The moments are spins alone, and a site's is that within a sphere whose radius is about 0.4 of its atom's shortest bond.", "Moments that are too large can reverse the polarisation's sign, as they do in iron.", "In our tests, without rVV10, r²SCAN made most magnetic metals' net moments too large, a few by over half. A weak moment can be several times too large, and even a large one may not be real.", "Without a U, r²SCAN+rVV10 can turn an insulating sulfide or selenide with moments into a metal, as r²SCAN did GaV₄S₈ in our tests, though most such metals had no gap in HSE06 either."], "caution": "Some of these results are doubtful; see the notes after them.", "structure": {"cell": {"a": 5.998, "c": 11.625}, "sites": [["Cu", "2a", 0, 0, 0], ["Mn", "2b", 0, 0, 0.5], ["In", "4d", 0, 0.5, 0.25], ["Se", "8i", 0.2433, 0.2433, 0.1102]], "relaxed_in": "r²SCAN+rVV10", "starting_structure": "a calculated one from the Alexandria database"}, "values": {"magnetic_order": "ferromagnetic", "kind_of_order_is_decided_in_this_method": true, "net_moment_μB_per_formula_unit": 4.46, "magnetisation_T": 0.25, "site_moments_μB": {"Mn": 4.17}, "spin_polarisation_at_fermi_level_percent": -53, "list_of_orders": [{"order": "spins opposed in half of the Mn–Mn pairs at 6.00 Å and half at 7.20 Å", "energy_meV_per_magnetic_atom": -0.3}, {"order": "parallel spins", "energy_meV_per_magnetic_atom": 0}, {"order": "spins opposed in none of the Mn–Mn pairs at 6.00 Å and half at 7.20 Å", "energy_meV_per_magnetic_atom": 5.6}, {"order": "spins opposed in none of the Mn–Mn pairs at 6.00 Å and all at 7.20 Å", "energy_meV_per_magnetic_atom": 16.1}, {"order": "spins opposed in all of the Mn–Mn pairs at 6.00 Å and half at 7.20 Å", "energy_meV_per_magnetic_atom": 22}]}, "ground_state": {"method": "r²SCAN+rVV10", "program": "dft", "energy_above_hull_meV_per_atom": 120}, "notes_on_the_results": {"notes": ["By their coarse meshes of k-points, the list's energies can be several meV off.", "The polarisation is averaged over about 0.1 eV, and is negative since it favours the minority spin.", "This is the lowest state found from seven collinear starts. The list's distances and energies, per Mn, are from rougher runs with fewer k-points, on the structure relaxed from parallel spins. With the full k-points, and relaxed only where that promised a gain, the best other state lies 10.5 meV per Mn higher."]}}